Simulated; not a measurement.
{"formula": "Sc2C", "space_group": "P-31m", "property": "Bader charges", "method": {"name": "r²SCAN, with Bader's analysis of the density", "program": "our DFT code", "known_error": "In our tests on over 100 crystals, our DFT code's and VASP's mean charges of an element differed by 0.01 e in the median, and by about 0.3 e at most, in perchlorates, where our DFT code's match a calculation with all the electrons."}, "notes": ["Sites are numbered by element in the order of the structure's list, and are given only where an element's atoms differ by 0.05 e or more.", "A Bader charge is not an oxidation state: in a salt it's usually smaller, and in an alloy it also counts how the atoms share the space.", "Our own script averages the atoms' charges, and gives any maximum of the density on a bond between two like atoms of a non-metal or metalloid to those atoms.", "Electrons between the atoms, as in an electride, count as an atom's unless the density has a maximum there."], "caution": "The crystal's structure or ground state is in some doubt; see the notes after the results.", "values": {"mean_charges_e": {"Sc": 1.34, "C": -2.46}, "charges_of_unlike_sites_e": {"C1": -2.55, "C2": -2.41}, "mean_basin_volumes_Å3": {"Sc": 13.9, "C": 20.5}, "electrons_outside_the_atoms_per_formula_unit": 0.22}, "structure": {"cell": {"a": 5.662, "c": 5.447}, "sites": [["Sc", "6k", 0.3321, 0, 0.2595], ["C", "1a", 0, 0, 0], ["C", "2d", "1/3", "2/3", 0.5]], "relaxed_in": "r²SCAN", "starting_structure": "a calculated one from the Alexandria database"}, "ground_state": {"method": "r²SCAN", "program": "our DFT code", "energy_above_hull_meV_per_atom": 112, "magnetic_order": "ferromagnetic", "kind_of_order_is_decided_in_this_method": false}, "notes_on_the_results": {"notes": ["The density has maxima away from the nuclei, whose 0.22 electrons per formula unit belong to no atom.", "The basins leave out 4% of the cell, where the density is under 0.001 electrons per bohr³ or belongs to no atom.", "The remaining notes are on the crystal's structure and ground state.", "The crystal lies 112 meV per atom above another structure of this formula, one built by analogy with a form of Lu₂C, in space group R-3m.", "DFT often gives a metal weak moments that the real one lacks, so this one's may not be real."]}, "run_times": {"this_property": ["Our DFT code, r²SCAN single point with Bader charges (9 atoms, 9×9×9 k-mesh, spin-polarised): 31 s on 16 vCPUs (Intel Xeon)."]}}